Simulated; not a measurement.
{"formula": "C6H14Cl4N4", "space_group": "Pnnm", "property": "lattice thermal conductivity", "of": {"temperature_K": 600}, "method": {"name": "the phonons' Boltzmann equation with three-phonon, four-phonon and isotope scattering, and wave-like tunnelling between branches, on forces from r²SCAN+rVV10", "program": "The DFT code, phono3py 4.13 and FourPhonon 1.3, with our own scripts for the force constants", "known_error": "In our tests near 300 K, some in PBEsol, crystals that were too anharmonic for this method or had imaginary modes came out at 0.3 to 4 times the measured value."}, "notes": ["An element's sites are numbered in the order in which the structure lists them.", "Wavevectors q are in the reciprocal axes of the conventional cell.", "The remaining notes are on the crystal's structure and ground state.", "In a crystal of molecules, the gap in r²SCAN+rVV10 was typically 35 to 45% narrower than by G₀W₀ in our tests."], "caution": "Some of these results are doubtful; see the notes after them.", "values": {"conductivity_W_per_m_K": null}, "structure": {"cell": {"a": 7.956, "b": 9.686, "c": 7.27}, "sites": [["C", "4e", 0, 0, 0.1893], ["C", "8h", 0.1366, 0.0536, 0.0954], ["H", "4e", 0, 0, 0.3381], ["H", "8h", 0.1217, 0.6389, 0.3646], ["H", "8h", 0.1896, 0.5281, 0.1977], ["H", "8h", 0.23, 0.1884, 0.2854], ["N", "8h", 0.2267, 0.6055, 0.2928], ["Cl", "4g", 0.1706, 0.384, 0], ["Cl", "4g", 0.3961, 0.8013, 0]], "relaxed_in": "r²SCAN+rVV10", "starting_structure": "a measured one from the Crystallography Open Database"}, "ground_state": {"method": "r²SCAN+rVV10", "program": "dft", "energy_above_hull_meV_per_atom": 131, "magnetic_order": "none"}, "notes_on_the_results": {"notes": ["The conductivity isn't settled, since the calculation gives its phonons a mean width of 19.9% of their frequencies, counting none as over 100%, which is too wide for the method, whose limit is 8%. That width may be the method's error, since the crystal has stiff bonds, with phonons up to 3209 cm⁻¹, and where such bonds swing, as in a molecular ion, this method can overstate four-phonon scattering. Without four-phonon scattering, whose calculated rates are unsure once they are so high, the mean width would be 5.1%. The fitted force constants give no imaginary phonon.", "Much of the heat would pass by tunnelling between modes, which this method overestimates in a crystal of weakly bound layers, chains or molecules. The solution itself came to 1.60 W/(m K), as a mean over directions. That and the figures below may be far off, and count as no values. In our tests, crystals that were too anharmonic mostly came out at 0.4 to 0.9 times their measured conductivities, but CuI at 4 times. The force constants were fitted to the forces in 36 randomly displaced supercells, with Born charges found by perturbation theory with r²SCAN.", "By direction, the solution came to 1.49 W/(m K) along a, 1.51 along b and 1.79 along c. The lowest isn't settled, since much of it is tunnelling between modes, which this method overestimates across weakly bound layers or chains. The middle principal value, 1.51, may be too high, since 77% of it is tunnelling between modes, which this method overestimates across weakly bound chains or molecules.", "The heat capacity is 2.49 MJ/(m³ K). In displacements as large as classical thermal motion's, the cubic forces are 19% of the harmonic ones. The strongest bonds set that figure, which says little of a loosely held atom. Over all the modes, most of which carry little heat, the phonons' widths are on average 19.9% of their frequencies, and would be 5.1% without four-phonon scattering. Four-phonon collisions make 32% of the scattering of those that carry the heat.", "Half of the heat is carried by phonons below 46 cm⁻¹, and nine tenths below 144, in a spectrum that reaches 3209 and whose widest gap runs from 1702 to 2687. Half is carried by free paths of over 3.7 nm, in modes that hold 0.63% of the heat capacity. Half is carried by phonons that are faster than 2.3 km/s, and half by those that live longer than 1.6 ps. These medians follow whichever modes still carry the heat, so more scattering can raise them.", "By frequency, 57% of the heat is carried below 50 cm⁻¹, and from there, in steps of 25 cm⁻¹, the shares are 16, 9, 4, 5, 2, 2 and 1%, with 4% above 225. By branch, counted from the lowest at each wavevector, the first 6 carry 24, 28, 9, 2, 4 and 2%, and the other 162 together 32%.", "These are the 8 modes with the largest shares of the heat on this mesh of 75 wavevectors, each with its number of equivalent wavevectors, its frequency, speed and lifetime, and their joint share: branch 2 at q = (0, 1/3, 0), ×2, 33 cm⁻¹, 2.8 km/s, 5.9 ps, 6.5%; branch 2 at q = (1/5, 0, 0), ×2, 27 cm⁻¹, 3.0 km/s, 7.5 ps, 6.3%; branch 1 at q = (1/5, 0, 1/5), ×4, 34 cm⁻¹, 3.1 km/s, 2.6 ps, 4.2%; branch 2 at q = (1/5, 1/3, 0), ×4, 35 cm⁻¹, 2.3 km/s, 3.0 ps, 3.5%; branch 3 at q = (0, 0, 1/5), ×2, 46 cm⁻¹, 4.0 km/s, 1.9 ps, 3.3%; branch 2 at q = (0, 0, 1/5), ×2, 26 cm⁻¹, 2.8 km/s, 3.9 ps, 3.1%; branch 1 at q = (0, 1/3, 1/5), ×4, 35 cm⁻¹, 2.5 km/s, 2.2 ps, 3.0%; branch 2 at q = (1/5, 0, 1/5), ×4, 37 cm⁻¹, 2.8 km/s, 2.1 ps, 3.0%. The modes nearest Γ also stand for the longer waves that the mesh misses, so their shares, and those of the lowest frequencies, depend on the mesh. The four-phonon rates are sampled at random, so the lifetime and share of a mode that is scattered mostly that way can be far off.", "It would be 15% higher without four-phonon scattering, the same with one isotope of each element, and the same by relaxation times, which treat every collision as resisting the flow. Tunnelling between modes gives 80% of it, or 1.3 W/(m K), which is left out of the shares of the heat above. Our own correction for the longest sound waves, which phono3py's mesh samples poorly, gives 4% of the conductivity. In grains of 100 nm, whose walls scatter every phonon, it is 1.58 W/(m K), or 99% as much. That includes 1.3 W/(m K) of tunnelling, which was calculated again with the walls' scattering added to the modes' widths. Of the heat in those grains, tunnelling aside, half is carried below 46 cm⁻¹ and nine tenths below 154, and the lowest three branches carry 58%. Tunnelling isn't calculated again for the mean values without four-phonon scattering and with one isotope of each element, but is held at 1.3 W/(m K).", "By the fitted force constants, the lowest optical mode at Γ is 54 cm⁻¹, moving the atoms mostly along a, with 93% of its kinetic energy on Cl (85% on Cl1); and the lowest mode of the waves that double the cell, at q = (0, 0, 1/2), is 33 cm⁻¹, moving the atoms mostly along a, with 60% of its kinetic energy on Cl (41% on Cl1 and 19% on Cl2), 20% on C (13% on C2) and 16% on N. Under 40 cm⁻¹ the fit can be off by tens of cm⁻¹, and can hide a weak instability. A mode can be low because its atoms are heavy, so these shares needn't show which atom is held most loosely.", "At 600 K its phonons are strongly damped. Heat then also shifts their frequencies, which is left out, and can change the value by a third or more. The widths and the four-phonon share may be too high, and the conductivity too low, since the crystal has stiff bonds, with phonons up to 3209 cm⁻¹, and where such bonds swing, as in a molecular ion, this method can overstate four-phonon scattering. Hydrogen's zero-point motion is large, and its effect on the force constants is left out. In our test, r²SCAN gave LiH 1.5 times its measured conductivity, and NaH 3 times a pressed pellet's.", "A separate calculation of its harmonic spectrum, by frozen waves, found no imaginary mode at its own wavevectors."]}, "run_times": {"this_property": ["Drawing of randomly displaced supercells: 4 s on 4 vCPUs (AMD EPYC).", "r²SCAN+rVV10 single point, 40 runs: from 7 s (168 atoms, 2 k-points) to 35 s (280 atoms, 3 k-points) on 16 vCPUs (Intel Xeon), summing to 11 min.", "r²SCAN DFPT permittivity and Born charges with their ground state (56 atoms, 24 k-points, further k-points of its own for the field's response): 21 s on 16 vCPUs (Intel Xeon).", "phono3py and FourPhonon, phonon Boltzmann transport with three-phonon scattering and randomly sampled four-phonon processes, after a fit of force constants to given forces (56 atoms, 75 three-phonon q-points): 11 min on 16 vCPUs (Intel Xeon).", "Together these used 5.8 vCPU-hours."]}}